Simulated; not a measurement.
{"material": "amorphous Si₀.₉Ga₀.₁O₁.₆₇N₀.₁₉ on 4H-SiC", "family": "amorphous insulators on GaN and silicon carbide", "design": {"channel": "4H-SiC", "host": "Si", "guest": "Ga", "share": 0.1, "nitrogen": 0.1}, "what": "one cell of amorphous Si₀.₉Ga₀.₁O₁.₆₇N₀.₁₉", "formula": "Ga4N8O68Si37", "method": "Quenched from the melt with the learned potential PET-MAD, which also gave the vibrations, and relaxed with its cell in r²SCAN (our DFT code). The gap with vibrations is from one snapshot, so its difference from the gap at rest is noisy. A gap is at Γ. It passes over one filled level for every 20 anions, and up to as many empty ones that are spread over fewer than ten atoms. The optical permittivity is from r²SCAN in VASP.", "check_against_measurements": {"summary": "Barriers for holes were compared with 18 photoemission values from three groups, mostly of simple oxides on GaN. A change of insulator within one group's values was 0.63 eV off, against 1.03 eV for predicting no change, but among the metal oxides alone it was hardly better than predicting no change. Barriers for electrons failed the same check (1.6 eV off, no better than no change), and oxynitrides, the interface's own dipole and the other properties are unchecked.", "properties": {"barrier for holes": {"bar": "missed, with an error in a change of 0.63 eV, where 0.5 was allowed and predicting no change gives 1.03", "least_change_taken_as_resolved": "0.65 eV"}}, "failed": {"barrier for electrons": "an error in a change of 1.63 eV, against a bar of 0.50 and 1.60 for predicting no change"}}, "known_limit": "Against 12 measured cases on GaN and SiC, ten of this method's conduction edges were within about 0.8 eV, as often high as low. MgO's was about 3 eV too low, and that of an oxide of Al and Ti 1.5 eV too high. So a change in the barrier for electrons between insulators was no better than predicting none.", "caveats": ["By our own rule, a cell is partly crystallised if its cations' strongest Bragg peak is over half a perfect crystal's. Glassy ones have 0.15 to 0.4 of it, and some lie between.", "The hybrid's gaps of these glasses can miss those of real films by about 2 eV either way. Silica's is 9.9 eV against a measured 8.9 (Afanas'ev and Stesmans, 2000), and MgO's barriers on GaN are 2.3 eV for holes and 0.1 for electrons, against a measured 1.2 and 2.8 (Supardan and colleagues, 2019)."], "quench_ps": 13.8, "partly_crystallised": false, "density_g_cm3": 2.3, "optical_permittivity_zz": 2.239, "gap_ev": {"r2scan": 4.605, "hse06": 5.696, "dielectric_dependent_pbe0": 8.393, "dielectric_dependent_pbe0_with_vibrations": 8.6}, "cations": {"Ga": {"anions_around": 3.75, "median_bond_angstrom": 1.829}, "Si": {"anions_around": 3.973, "median_bond_angstrom": 1.629}}, "largest_force_left_ev_angstrom": 0.029, "structure_from_learned_potential": {"lattice_angstrom": [[12.196, 0.0, 0.0], [0.0, 12.196, 0.0], [0.0, 0.0, 12.196]], "sites_fractional": [["O", 0.8961, 0.7929, 0.0273], ["Ga", 0.2771, 0.6252, 0.7055], ["O", 0.7462, 0.8031, 0.176], ["O", 0.7055, 0.0914, 0.1007], ["Si", 0.8159, 0.1219, 0.0368], ["O", 0.1471, 0.7332, 0.0875], ["Si", 0.1844, 0.3615, 0.4279], ["O", 0.5149, 0.2274, 0.1516], ["Si", 0.4301, 0.2081, 0.0526], ["O", 0.1706, 0.1894, 0.8915], ["O", 0.4407, 0.4749, 0.1767], ["Si", 0.4363, 0.8026, 0.114], ["O", 0.4455, 0.776, 0.5342], ["Si", 0.6538, 0.6468, 0.4119], ["O", 0.2425, 0.6917, 0.2778], ["O", 0.7781, 0.6114, 0.3865], ["Si", 0.2565, 0.2896, 0.9239], ["Si", 0.7222, 0.5075, 0.0701], ["N", 0.9582, 0.8809, 0.8355], ["Si", 0.1808, 0.6366, 0.1726], ["O", 0.428, 0.5951, 0.6614], ["O", 0.3608, 0.7105, 0.055], ["N", 0.6327, 0.6587, 0.5548], ["O", 0.1767, 0.3936, 0.9319], ["O", 0.6136, 0.1543, 0.3233], ["Si", 0.0458, 0.561, 0.7875], ["O", 0.7967, 0.3955, 0.0414], ["O", 0.3346, 0.9284, 0.6313], ["Si", 0.1039, 0.4144, 0.66], ["O", 0.0028, 0.8815, 0.6451], ["O", 0.7879, 0.536, 0.6506], ["Si", 0.1419, 0.1724, 0.7599], ["O", 0.5022, 0.1865, 0.9409], ["O", 0.1268, 0.2882, 0.6994], ["O", 0.5464, 0.7365, 0.1534], ["O", 0.4114, 0.2122, 0.545], ["O", 0.5786, 0.9307, 0.2283], ["Si", 0.8356, 0.3301, 0.9222], ["Si", 0.3483, 0.4562, 0.0798], ["O", 0.868, 0.0121, 0.9871], ["O", 0.5076, 0.1493, 0.723], ["O", 0.3186, 0.3846, 0.4353], ["Si", 0.3399, 0.2501, 0.4416], ["Si", 0.9383, 0.7908, 0.7238], ["O", 0.2794, 0.8552, 0.4232], ["Ga", 0.6814, 0.0336, 0.23], ["Si", 0.7331, 0.3027, 0.5362], ["Si", 0.9427, 0.9034, 0.9718], ["O", 0.1357, 0.398, 0.3106], ["O", 0.8174, 0.7551, 0.6731], ["O", 0.1754, 0.9252, 0.7793], ["N", 0.9809, 0.4566, 0.7101], ["Si", 0.0532, 0.4283, 0.9684], ["O", 0.1746, 0.8919, 0.2259], ["O", 0.3849, 0.5182, 0.9681], ["Si", 0.2845, 0.9903, 0.7389], ["Si", 0.7309, 0.6535, 0.6621], ["O", 0.3607, 0.0946, 0.0631], ["O", 0.4585, 0.9017, 0.0266], ["O", 0.5442, 0.3575, 0.3211], ["O", 0.658, 0.652, 0.7725], ["Si", 0.3172, 0.8237, 0.5484], ["Si", 0.1554, 0.8669, 0.0945], ["O", 0.2975, 0.6821, 0.8432], ["Si", 0.2675, 0.8228, 0.2944], ["Si", 0.6277, 0.6543, 0.9011], ["N", 0.3365, 0.3149, 0.0432], ["O", 0.562, 0.5653, 0.3532], ["O", 0.2411, 0.5246, 0.1261], ["O", 0.3789, 0.8454, 0.2259], ["O", 0.2418, 0.1097, 0.6961], ["O", 0.7279, 0.399, 0.4483], ["Si", 0.5, 0.6725, 0.5903], ["O", 0.8961, 0.1853, 0.1238], ["Si", 0.5291, 0.1818, 0.5975], ["Si", 0.515, 0.2356, 0.2822], ["N", 0.0208, 0.5486, 0.9213], ["O", 0.3481, 0.2643, 0.8271], ["O", 0.7007, 0.7441, 0.9652], ["O", 0.7436, 0.0066, 0.3659], ["O", 0.7909, 0.4004, 0.8216], ["Si", 0.7862, 0.7378, 0.0675], ["N", 0.1697, 0.5207, 0.7221], ["Si", 0.6822, 0.1003, 0.4331], ["Ga", 0.8171, 0.4732, 0.3625], ["O", 0.6117, 0.2858, 0.5897], ["Si", 0.6257, 0.8091, 0.2334], ["N", 0.9169, 0.4164, 0.2713], ["Si", 0.3797, 0.6488, 0.9374], ["O", 0.0664, 0.5861, 0.2225], ["O", 0.8019, 0.6085, 0.0985], ["O", 0.5885, 0.0827, 0.527], ["O", 0.2446, 0.7304, 0.6025], ["Si", 0.5454, 0.4738, 0.2574], ["O", 0.6567, 0.4754, 0.1811], ["O", 0.788, 0.2082, 0.9364], ["Si", 0.0456, 0.4575, 0.2341], ["O", 0.0055, 0.6797, 0.7399], ["O", 0.0503, 0.9281, 0.045], ["O", 0.2519, 0.9151, 0.017], ["O", 0.5021, 0.6864, 0.9016], ["Si", 0.8491, 0.4305, 0.7033], ["O", 0.8248, 0.3252, 0.6274], ["O", 0.6484, 0.5366, 0.9644], ["Ga", 0.8994, 0.3265, 0.1507], ["O", 0.2069, 0.227, 0.4395], ["O", 0.3992, 0.1998, 0.3335], ["Si", 0.3601, 0.9838, 0.9862], ["O", 0.0406, 0.4001, 0.1079], ["O", 0.0376, 0.0872, 0.7514], ["O", 0.6309, 0.7647, 0.3576], ["Si", 0.4314, 0.157, 0.8306], ["O", 0.1125, 0.4122, 0.5254], ["O", 0.7687, 0.1885, 0.4778], ["Si", 0.047, 0.9534, 0.7519], ["O", 0.9669, 0.3274, 0.9338], ["N", 0.3695, 0.0269, 0.8495]]}, "structure_after_r2scan": {"lattice_angstrom": [[12.668, 0.012, -0.05], [0.012, 12.079, -0.025], [-0.05, -0.025, 11.883]], "sites_fractional": [["O", 0.8911, 0.7874, 0.0275], ["Ga", 0.2786, 0.6203, 0.699], ["O", 0.7426, 0.8043, 0.1761], ["O", 0.7187, 0.1075, 0.1073], ["Si", 0.827, 0.1245, 0.0408], ["O", 0.1553, 0.7256, 0.0894], ["Si", 0.1855, 0.3536, 0.4243], ["O", 0.5078, 0.2223, 0.1546], ["Si", 0.4198, 0.204, 0.0586], ["O", 0.1693, 0.1897, 0.8944], ["O", 0.4489, 0.4737, 0.1716], ["Si", 0.4375, 0.8025, 0.1098], ["O", 0.4482, 0.7789, 0.5403], ["Si", 0.6508, 0.6504, 0.4096], ["O", 0.2548, 0.6933, 0.2829], ["O", 0.7707, 0.6142, 0.3861], ["Si", 0.2518, 0.2914, 0.9268], ["Si", 0.7234, 0.5009, 0.0736], ["N", 0.9574, 0.8823, 0.8356], ["Si", 0.1908, 0.633, 0.1808], ["O", 0.4273, 0.5881, 0.6541], ["O", 0.3646, 0.7071, 0.0534], ["N", 0.6295, 0.6599, 0.5556], ["O", 0.1747, 0.3963, 0.935], ["O", 0.6113, 0.1542, 0.327], ["Si", 0.0453, 0.5682, 0.7811], ["O", 0.8037, 0.3943, 0.0435], ["O", 0.3315, 0.9297, 0.6338], ["Si", 0.1011, 0.4169, 0.6555], ["O", 0.992, 0.8872, 0.6392], ["O", 0.792, 0.5404, 0.6433], ["Si", 0.1369, 0.174, 0.7602], ["O", 0.488, 0.1835, 0.9447], ["O", 0.1209, 0.2914, 0.701], ["O", 0.5464, 0.7396, 0.1474], ["O", 0.418, 0.2324, 0.5517], ["O", 0.5807, 0.9368, 0.214], ["Si", 0.8451, 0.3317, 0.9203], ["Si", 0.351, 0.454, 0.082], ["O", 0.8724, 0.0075, 1.0], ["O", 0.5025, 0.1545, 0.7285], ["O", 0.313, 0.3864, 0.4267], ["Si", 0.3426, 0.2535, 0.4453], ["Si", 0.932, 0.7945, 0.7196], ["O", 0.2897, 0.864, 0.4227], ["Ga", 0.6817, 0.0372, 0.2293], ["Si", 0.7326, 0.3011, 0.5358], ["Si", 0.943, 0.8979, 0.9763], ["O", 0.1321, 0.3797, 0.3041], ["O", 0.812, 0.7582, 0.6762], ["O", 0.1669, 0.9252, 0.7717], ["N", 0.9817, 0.4614, 0.7017], ["Si", 0.0547, 0.4342, 0.966], ["O", 0.1836, 0.8918, 0.2244], ["O", 0.3808, 0.5125, 0.9638], ["Si", 0.2734, 0.9922, 0.7367], ["Si", 0.7293, 0.6545, 0.6609], ["O", 0.3519, 0.0906, 0.0695], ["O", 0.4501, 0.9015, 0.0183], ["O", 0.5379, 0.3562, 0.3275], ["O", 0.6588, 0.6439, 0.7721], ["Si", 0.3231, 0.8242, 0.5486], ["Si", 0.1582, 0.8608, 0.0923], ["O", 0.3077, 0.6823, 0.8361], ["Si", 0.2768, 0.8264, 0.2932], ["Si", 0.6273, 0.6466, 0.9027], ["N", 0.3313, 0.3129, 0.0487], ["O", 0.5629, 0.5672, 0.3504], ["O", 0.2499, 0.5214, 0.1345], ["O", 0.3839, 0.8485, 0.224], ["O", 0.2311, 0.1115, 0.6911], ["O", 0.7286, 0.3907, 0.4372], ["Si", 0.5004, 0.6705, 0.5913], ["O", 0.9088, 0.189, 0.1251], ["Si", 0.5299, 0.1909, 0.6029], ["Si", 0.5121, 0.2321, 0.2881], ["N", 0.025, 0.5561, 0.9181], ["O", 0.3396, 0.267, 0.8268], ["O", 0.6991, 0.7388, 0.9651], ["O", 0.7302, 0.9987, 0.3717], ["O", 0.8005, 0.4065, 0.8204], ["Si", 0.7837, 0.7352, 0.0684], ["N", 0.1648, 0.526, 0.7158], ["Si", 0.6736, 0.0954, 0.4399], ["Ga", 0.8172, 0.4772, 0.3641], ["O", 0.6171, 0.2895, 0.5961], ["Si", 0.6242, 0.8137, 0.2277], ["N", 0.922, 0.4258, 0.2769], ["Si", 0.3846, 0.644, 0.9336], ["O", 0.0826, 0.5853, 0.2381], ["O", 0.7969, 0.6053, 0.1045], ["O", 0.5803, 0.0858, 0.5328], ["O", 0.2516, 0.7274, 0.5942], ["Si", 0.5482, 0.4697, 0.2573], ["O", 0.6592, 0.4636, 0.1847], ["O", 0.8035, 0.2067, 0.9324], ["Si", 0.0482, 0.4587, 0.2396], ["O", 0.0007, 0.6842, 0.729], ["O", 0.0505, 0.9155, 0.0479], ["O", 0.2471, 0.9113, 0.0103], ["O", 0.5055, 0.6757, 0.9022], ["Si", 0.854, 0.4354, 0.6978], ["O", 0.8269, 0.328, 0.6222], ["O", 0.6497, 0.5282, 0.9666], ["Ga", 0.9065, 0.331, 0.1553], ["O", 0.2163, 0.2216, 0.4472], ["O", 0.4015, 0.1941, 0.3402], ["Si", 0.3515, 0.9826, 0.985], ["O", 0.0387, 0.4086, 0.1079], ["O", 0.0352, 0.09, 0.752], ["O", 0.6263, 0.7696, 0.3554], ["Si", 0.4202, 0.159, 0.8307], ["O", 0.1134, 0.4088, 0.5189], ["O", 0.7612, 0.1801, 0.4857], ["Si", 0.042, 0.9549, 0.7491], ["O", 0.9714, 0.3324, 0.9299], ["N", 0.3568, 0.0304, 0.8475]]}, "run_times": ["r²SCAN and HSE06 on the channel's crystal in our DFT code (8 atoms): 8 s on 16 vCPUs (Intel Xeon).", "melt, quench and vibrations of the glass with PET-MAD, 6 runs (117 atoms): 2,548 to 3,934 s each on 4 vCPUs (AMD EPYC).", "r²SCAN relaxation of the glass in our DFT code, 6 runs (117 atoms): 154 to 211 s each on 16 vCPUs (AMD EPYC).", "levels of the glass in our DFT code, once with HSE06 and twice with dielectric-dependent PBE0, 6 runs (117 atoms): 202 to 371 s each on 16 vCPUs (AMD EPYC).", "melt and quench of the insulator on the channel with PET-MAD, 10 runs (291 atoms): 1,149 to 1,743 s each on 16 vCPUs (AMD EPYC, Intel Xeon).", "r²SCAN relaxation of the stack in our DFT code, 10 runs (387 atoms): 165 to 654 s each on 16 vCPUs (AMD EPYC, Intel Xeon)."]}